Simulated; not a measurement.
{"formula": "Ca2RuH6", "space_group": "Fm-3m", "property": "Mössbauer parameters", "of": {"nucleus": "99Ru"}, "method": {"name": "r²SCAN", "program": "dft", "known_error": "In our tests its isomer shifts missed 11 measured ones by 0.06 mm/s on average, of a range of 1.9."}, "notes": ["The parameters are for atoms at rest. Velocities are for the γ ray of 89.4 keV.", "The isomer shift is against Ru metal, from the density at the nucleus by a straight line that is fitted to the measured shifts of 11 sites. Four of those are complex ions, which we calculated in salts of our own choice.", "The remaining notes are on the crystal's structure and ground state.", "The gap in r²SCAN is typically 20 to 30% too narrow, by our tests."], "values": {"sites": {"Ru": {"isomer_shift_mm_per_s": -0.14, "quadrupole_coupling_mm_per_s": 0}}}, "structure": {"cell": {"a": 7.186}, "sites": [["Ca", "8c", 0.25, 0.25, 0.25], ["Ru", "4a", 0, 0, 0], ["H", "24e", 0.237, 0, 0]], "relaxed_in": "r²SCAN", "starting_structure": "a calculated one from the Materials Project"}, "ground_state": {"method": "r²SCAN", "program": "dft", "energy_above_hull_meV_per_atom": 0, "magnetic_order": "none"}, "notes_on_the_results": {"notes": ["By Löwdin's projections, Ru's d orbitals hold 7.57 electrons. These counts move charge from anions to cations, so they compare only between sites with like neighbours, and to about 0.03 electron."]}, "run_times": {"this_property": ["r²SCAN single point with electric field gradients (9 atoms, 432 k-points): 3 s on 4 vCPUs (AMD EPYC).", "r²SCAN single point (9 atoms, 432 k-points): 3 s on 4 vCPUs (AMD EPYC).", "Together these used 24 vCPU-seconds."]}}